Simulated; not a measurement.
{"formula": "Ti2NbFe9", "space_group": "R-3m", "property": "Bader charges", "method": {"name": "r²SCAN, with Bader's analysis of the density", "program": "our DFT code", "known_error": "In our tests on over 100 crystals, our DFT code's and VASP's mean charges of an element differed by 0.01 e in the median, and by about 0.3 e at most, in perchlorates, where our DFT code's match a calculation with all the electrons."}, "notes": ["Sites are numbered by element in the order of the structure's list, and are given only where an element's atoms differ by 0.05 e or more.", "A Bader charge is not an oxidation state: in a salt it's usually smaller, and in an alloy it also counts how the atoms share the space.", "Our own script averages the atoms' charges, and gives any maximum of the density on a bond between two like atoms of a non-metal or metalloid to those atoms.", "Electrons between the atoms, as in an electride, count as an atom's unless the density has a maximum there.", "The remaining notes are on the crystal's structure and ground state.", "r²SCAN puts the magnetic metals Cr, Fe and Co too low in energy beside many of their compounds, so one that has been made can seem unstable, most of all where that element is among its competing phases.", "r²SCAN can give a metal moments that are too large, or that the real one lacks, and can choose the wrong order."], "values": {"mean_charges_e": {"Ti": 1.31, "Nb": 1.11, "Fe": -0.41}, "charges_of_unlike_sites_e": {"Fe1": -0.6, "Fe2": -0.31, "Fe3": -0.42}, "mean_basin_volumes_Å3": {"Ti": 10.8, "Nb": 15.8, "Fe": 13.4}}, "structure": {"cell": {"a": 4.819, "c": 23.567}, "sites": [["Ti", "6c", 0, 0, 0.1425], ["Nb", "3a", 0, 0, 0], ["Fe", "3b", 0, 0, 0.5], ["Fe", "6c", 0, 0, 0.333], ["Fe", "18h", 0.1653, 0.8347, 0.2484]], "relaxed_in": "r²SCAN", "starting_structure": "a calculated one from the Alexandria database"}, "ground_state": {"method": "r²SCAN", "program": "our DFT code", "energy_above_hull_meV_per_atom": 83, "magnetic_order": "ferrimagnetic"}, "run_times": {"this_property": ["Our DFT code, r²SCAN single point with Bader charges (12 atoms, 500 k-points, spin-polarised): 37 s on 16 vCPUs (Intel Xeon)."]}}